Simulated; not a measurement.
{"formula": "LiCoC4O4", "space_group": "P-43m", "property": "orbital make-up of the electronic states", "method": {"name": "r²SCAN, with Löwdin's projections of the states", "program": "our DFT code", "known_error": "In our tests on 61 crystals, our DFT code and VASP agreed within 0.05 eV on a centre and 1 point on a share nine times in ten, but another choice of orbitals often changes a share by 10 to 60% of itself, and typically moves a centre by 0.1 eV, or by 0.3 for an early metal's d and 0.7 for a metal's p."}, "notes": ["Our DFT code projects the states on free atoms' orbitals, made orthogonal by Löwdin's method, and our own script averages over energy, so counts and shares are approximate.", "A shell's centre is the mean energy of the middle 80% of its filled states, over all its element's atoms, and its marks are the means around their 10% and 90% points. Its count includes its share of the bonds, so a formally empty shell has one too.", "What a shell has below the lowest energy that is counted, as in the 2s bands of N, O and F, is left out, so its count can be short.", "Energies are from the valence-band top, and states are counted down to −12 eV. A shell may have gaps between its marks, so its centre is a mean and needn't be a level. Weight in a distant band can pull a mark far out, and the centre too.", "The shares of the highest filled and the lowest empty state are means over any states that are degenerate with them. Those within 0.3 eV can differ, since a flatter band nearby can outweigh that state.", "The rest of the states lies in shells that aren't named, such as most elements' outer s, or in no orbital, as between the atoms. Most metals' empty p shells aren't projected on, so their neighbours' counts and shares take in part of that weight.", "The remaining notes are on the crystal's structure and ground state.", "The gap in r²SCAN is typically 20 to 30% too narrow, by our tests."], "structure": {"cell": {"a": 5.56}, "sites": [["Li", "1a", 0, 0, 0], ["Co", "1b", 0.5, 0.5, 0.5], ["C", "4e", 0.3202, 0.3202, 0.3202], ["O", "4e", 0.1994, 0.1994, 0.1994]], "relaxed_in": "r²SCAN", "starting_structure": "a calculated one from the Materials Project"}, "values": {"filled_shells": {"Co 3d": {"electrons_per_atom": 7.7, "centre_eV": -1.65, "lower_mark_eV": -5.6, "upper_mark_eV": 0.0}, "C 2p": {"electrons_per_atom": 2.2, "centre_eV": -5.21, "lower_mark_eV": -6.5, "upper_mark_eV": -0.3}, "O 2p": {"electrons_per_atom": 4.6, "centre_eV": -6.35, "lower_mark_eV": -9.4, "upper_mark_eV": -3.3}}, "shares_within_0.3_eV_of_the_valence_band_top_percent": {"Co 3d": 47, "C 2p": 23, "O 2p": 18, "the rest": 13}, "shares_within_0.3_eV_of_the_conduction_band_bottom_percent": {"C 2p": 56, "O 2p": 19, "Co 3d": 15, "the rest": 10}, "shares_of_the_highest_filled_state_percent": {"Co 3d": 47, "C 2p": 23, "O 2p": 17, "the rest": 13}, "shares_of_the_lowest_empty_state_percent": {"C 2p": 57, "O 2p": 19, "Co 3d": 11, "the rest": 14}}, "ground_state": {"method": "r²SCAN", "program": "our DFT code", "energy_above_hull_meV_per_atom": 338, "magnetic_order": "none"}, "run_times": {"this_property": ["Our DFT code, r²SCAN single point with density of states (10 atoms, 5×5×5 k-mesh, 10×10×10 k-mesh for the density of states): 8 s on 16 vCPUs (AMD EPYC)."]}}